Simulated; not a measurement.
{"formula": "Ni6Cu3Zn", "space_group": "Cm", "property": "Bader charges", "method": {"name": "r²SCAN, with Bader's analysis of the density", "program": "our DFT code", "known_error": "In our tests on over 100 crystals, our DFT code's and VASP's mean charges of an element differed by 0.01 e in the median, and by about 0.3 e at most, in perchlorates, where our DFT code's match a calculation with all the electrons."}, "notes": ["Sites are numbered by element in the order of the structure's list, and are given only where an element's atoms differ by 0.05 e or more.", "A Bader charge is not an oxidation state: in a salt it's usually smaller, and in an alloy it also counts how the atoms share the space.", "Our own script averages the atoms' charges, and gives any maximum of the density on a bond between two like atoms of a non-metal or metalloid to those atoms.", "Electrons between the atoms, as in an electride, count as an atom's unless the density has a maximum there.", "The remaining notes are on the crystal's structure and ground state.", "r²SCAN can give a metal moments that are too large, or that the real one lacks, and can choose the wrong order."], "values": {"mean_charges_e": {"Ni": -0.06, "Cu": 0.03, "Zn": 0.28}, "charges_of_unlike_sites_e": {"Cu1": 0.0, "Cu2": 0.05, "Cu3": 0.02}, "mean_basin_volumes_Å3": {"Ni": 11.2, "Cu": 11.1, "Zn": 10.7}}, "structure": {"cell": {"a": 15.072, "b": 2.479, "c": 6.301, "beta": 109.08}, "sites": [["Ni", "2a", 0, 0, 0], ["Ni", "2a", 0.0622, 0, 0.4072], ["Ni", "2a", 0.125, 0, 0.8233], ["Ni", "2a", 0.4166, 0, 0.2164], ["Ni", "2a", 0.7037, 0, 0.6021], ["Ni", "2a", 0.8253, 0, 0.4258], ["Cu", "2a", 0.3511, 0, 0.7937], ["Cu", "2a", 0.6502, 0, 0.1926], ["Cu", "2a", 0.7708, 0, 0.0203], ["Zn", "2a", 0.4773, 0, 0.6305]], "relaxed_in": "r²SCAN", "starting_structure": "a calculated one from the Alexandria database"}, "ground_state": {"method": "r²SCAN", "program": "our DFT code", "energy_above_hull_meV_per_atom": 97, "magnetic_order": "ferromagnetic"}, "run_times": {"this_property": ["Our DFT code, r²SCAN single point with Bader charges (10 atoms, 882 k-points, spin-polarised): 3.8 min on 16 vCPUs (Intel Xeon)."]}}